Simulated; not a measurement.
{"formula": "Sc2ZrFeCu2Al3", "space_group": "Amm2", "property": "plasma frequency and Fermi velocity", "method": {"name": "r²SCAN", "program": "The DFT code and BoltzTraP2 26.3.1", "known_error": "In our tests on 28 metals, its plasma frequencies missed the measured ones by 13% in the median and were mostly too high, most of all in the magnets Fe and FeSn, at 1.7 and 2.6 times the measured."}, "notes": ["BoltzTraP2 interpolated the bands from 1539 irreducible k-points. The sums over the Fermi surface are at 300 K, without spin–orbit coupling, averaged over magnetic domains. The plasma frequency is Drude's, unscreened. All electrons are taken to have one mean free path λ, which isn't calculated. Correlations that make electrons heavier are left out.", "These are the figures of the magnetic order that is given, and can change much with that order.", "The remaining notes are on the crystal's structure and ground state.", "r²SCAN puts the magnetic metals Cr, Fe and Co too low in energy beside many of their compounds, so one that has been made can seem unstable, most of all where that element is among its competing phases.", "r²SCAN can give a metal moments that are too large, or that the real one lacks, and can choose the wrong order."], "values": {"plasma_frequency_eV": 1.88, "rms_fermi_velocity_1e5_m_per_s": 1.84, "resistivity_times_mean_free_path_1e-16_ohm_m2": 28.3, "lowest_plasma_frequency_eV": 1.74, "highest_plasma_frequency_eV": 2.07, "resistivity_times_mean_free_path_along_best_axis_1e-16_ohm_m2": 24.3, "resistivity_times_mean_free_path_along_worst_axis_1e-16_ohm_m2": 32.5}, "structure": {"cell": {"a": 4.111, "b": 11.376, "c": 6.386}, "sites": [["Sc", "4d", 0, 0.2108, 0], ["Zr", "2a", 0, 0, 0.3813], ["Fe", "2a", 0, 0, 0.8059], ["Cu", "4e", 0.5, 0.1668, 0.2937], ["Al", "2b", 0.5, 0, 0.0403], ["Al", "4e", 0.5, 0.1194, 0.6745]], "relaxed_in": "r²SCAN", "starting_structure": "a calculated one from the Open Quantum Materials Database"}, "ground_state": {"method": "r²SCAN", "program": "dft", "energy_above_hull_meV_per_atom": 76, "magnetic_order": "antiferromagnetic"}, "notes_on_the_results": {"notes": ["The plasma frequency is 2.07 eV along b, 1.80 along a and 1.74 along c, with a root mean square of 1.88. On their own k-mesh, these sums have 0.66 states per eV and atom at the Fermi level.", "The resistivity times λ is 24.3 × 10⁻¹⁶ Ω m² along b, 29.4 along a and 32.5 along c, with a harmonic mean of 28.3."]}, "run_times": {"this_property": ["r²SCAN single point with band energies, 11 runs (18 atoms, 336 k-points, spin-polarised): from 1.9 min (bands at 76 k-points) to 3.4 min (bands at 320 k-points) on 16 vCPUs (AMD EPYC), summing to 33 min.", "BoltzTraP2, band interpolation and Boltzmann transport, 4 runs (18 atoms, 18 bands): from 4 s (76 irreducible k-points) to 16 s (1,539 irreducible k-points) on 4 vCPUs (AMD EPYC), summing to 33 s.", "Together these used 8.7 vCPU-hours."]}}